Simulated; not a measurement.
{"property": "how strain changes a hop's barrier", "host": "zinc-blende GaP", "formula": "GaP", "defect": "an interstitial B", "symbol": "B_i", "method": "Plane-wave PAW DFT, in a supercell of 256 sites with one k-point away from Γ, Gaussian smearing of 0.01 eV and no symmetry, at 0 K and without vibrations, dispersion or spin–orbit coupling. The starts are the lowest form and the highest saddle of the lowest path for long-range travel that a search with elastic bands had found in r²SCAN, without strain and with an older build. r²SCAN relaxed the atoms to 0.005 eV/Å without strain, and to 0.01 at each strain of the series. The saddle, to twice those forces, came from a minimum-mode search that tested its curvature and order once but not its ends, and was mostly followed by relaxations across that mode and our own Newton steps along it. HSE06 and PBEsol each moved the atoms again, without strain. Each method has its own lattice and elastic constants, and its cutoff's middle is 450 eV in r²SCAN, 390 eV in HSE06 and 390 eV in PBEsol. Each relaxed cell was searched for lower electronic states. A strained one starts from the unstrained structure and magnetic order, so another form may come lower under strain. Dipoles come from the stress less the perfect supercell's, averaged over the defect's own symmetry. Charged formation energies have Kumagai and Oba's correction, with r²SCAN's static permittivity and its slope in the strain. Their dipoles take the band edge's own slope, in place of the program's estimated offset. A barrier is a plain difference of energies.", "known_error": "This kind missed its check against measurements. The main methods missed five measured migration volumes, all small, by 93% of their mean size on average. Only one was in a host with a gap, germanium, where r²SCAN has the right sign but over twice the size. No saddle's anisotropy was checked. A migration volume can depend on the supercell's size, mostly in oxides and Ge. In r²SCAN a larger supercell changed 13 of 77 migration volumes by over 10% and 0.5 Å³, with a median of 19% among those. Ten of them were among the 32 in oxides, and two among the five in Ge.", "definitions": "Strain and stress are positive in tension. The conventional cell's a lies along x and its b in the plane of x and y, and tensors are listed as xx, yy, zz, yz, xz and xy. The elastic dipole is minus the formation energy's slope in the strain, with the atoms' chemical potentials fixed. The relaxation volume is that energy's slope in the pressure, where 1 Å³ is 6.24 meV/GPa. It's the crystal's change of volume at a fixed number of sites. An atom's listed neighbours are only its nearest, and may leave out bonds that are over about a tenth longer. A charged defect's values depend on where its electrons go, and have the Fermi level tied to the valence band's top unless they name the conduction band. Where a strain splits either edge, dipoles and slopes take its mean. The barrier is the saddle's energy over the lowest form's, which needn't lie beside it, and leaves out the defect's formation. The migration dipole is the saddle's less the mean over the lowest form's orientations, and a positive migration volume means that pressure raises the barrier. Under biaxial strain the crystal is a film on the named plane with a free face, and under uniaxial stress a bar along the named direction with free sides, both by linear elasticity. Slopes are for the printed orientation under each equivalent plane or direction. The series takes at each sign the one that lowers the energy most, as if the defect could turn, and does so for the form and the saddle separately, so it gives the easiest copy of this hop, which needn't be enough for long-range travel. The barrier's slopes hold only while a strain splits the lowest form's orientations by less than kT.", "notes": ["This charge needn't be the stable one at a given Fermi level.", "The series changes the barrier by more than the margin at which the search met another form. No such rival was strained, so at the larger strains this needn't be the barrier to travel."], "host_crystal": {"space_group": "F-43m", "a_b_c_Å": {"r²SCAN": [5.452, 5.452, 5.452], "HSE06": [5.465, 5.465, 5.465], "PBEsol": [5.438, 5.438, 5.438]}, "volume_per_atom_Å3": {"r²SCAN": 20.26, "HSE06": 20.4, "PBEsol": 20.1}, "bulk_modulus_GPa": {"r²SCAN": 88, "HSE06": 88, "PBEsol": 85}, "elastic_constants_in_r²SCAN_GPa": {"C11": 142, "C12": 61, "C44": 73}, "band_gap_eV": {"r²SCAN": 1.85, "HSE06": 2.27, "PBEsol": 1.46}, "gap_under_pressure_meV_per_GPa": {"r²SCAN": -19.1, "HSE06": -20.1, "PBEsol": -21.1}}, "lowest_form": {"charge": 1, "net_spin_μB": 0, "structure_in_r²SCAN": {"point_group_within_0.04_Å": "mm2", "in_words": "One B lies between the sites, with 2 P at 1.88 Å and 1 Ga at 1.95 Å. One Ga has 1 B at 1.95 Å and 2 P at 2.25 Å, and lies 0.86 Å from a site of Ga, which in the perfect crystal has 4 neighbours at a mean 2.36 Å. The host's other largest moves are P by 0.35 Å and P by 0.34 Å.", "nearest_atoms_Å": ["Ga 0.00 -0.98 0.00", "B 0.00 0.98 0.00", "P 1.28 1.51 -1.27", "P -1.27 1.51 1.28", "P -1.49 -1.77 -1.49", "P 1.49 -1.77 1.49"]}, "Bader_charges_and_volumes_in_r²SCAN": "B +0.14 e and 11.1 Å³; Ga +0.77 e and 16.1 Å³; the perfect host's Ga +0.92 e and 14.7 Å³; the perfect host's P -0.92 e and 25.8 Å³", "elastic_dipole_eV": {"r²SCAN": [4.5, 18.0, 4.5, 0.0, 3.7, 0.0], "HSE06": [4.4, 17.9, 4.4, 0.0, 3.9, 0.0], "PBEsol": [4.3, 16.5, 4.3, 0.0, 3.3, 0.0]}, "relaxation_volume_Å3": {"r²SCAN": 16.4, "HSE06": 16.2, "PBEsol": 15.8}, "relaxation_volume_with_the_Fermi_level_at_the_conduction_band_Å3": {"r²SCAN": 13.4, "HSE06": 13.0, "PBEsol": 12.4}}, "saddle": {"charge": 1, "net_spin_μB": 0, "structure_in_r²SCAN": {"point_group_within_0.04_Å": "mm2", "in_words": "One B lies between the sites, with 2 P at 1.92 Å.", "nearest_atoms_Å": ["B 0.00 0.00 0.00", "P -1.30 1.30 -0.54", "P 1.30 -1.30 -0.54"]}, "Bader_charges_and_volumes_in_r²SCAN": "B +0.00 e and 11.0 Å³", "elastic_dipole_eV": {"r²SCAN": [5.0, 5.0, 9.3, 0.0, 0.0, 2.0], "HSE06": [4.8, 4.8, 8.9, 0.0, 0.0, 2.2], "PBEsol": [4.7, 4.7, 9.5, 0.0, 0.0, 2.1]}, "relaxation_volume_Å3": {"r²SCAN": 11.8, "HSE06": 11.3, "PBEsol": 11.9}, "relaxation_volume_with_the_Fermi_level_at_the_conduction_band_Å3": {"r²SCAN": 8.7, "HSE06": 8.1, "PBEsol": 8.5}}, "hop": {"largest_moves_between_its_ends": "B by (-0.2, -0.2, 1.4) Å", "barrier_eV": {"r²SCAN": 0.88, "HSE06": 0.95, "PBEsol": 0.64}, "migration_dipole_eV": {"r²SCAN": [-4.0, -4.0, 0.3, 0.0, 0.0, 2.0], "HSE06": [-4.0, -4.0, 0.0, 0.0, 0.0, 2.2], "PBEsol": [-3.6, -3.6, 1.1, 0.0, 0.0, 2.1]}, "migration_volume_Å3": {"r²SCAN": -4.6, "HSE06": -4.9, "PBEsol": -3.9}, "slopes_of_the_barrier": {"meV_per_%_of_biaxial_strain": {"(0 0 1)": {"r²SCAN": 82, "HSE06": 81, "PBEsol": 83}, "(0 1 0), (1 0 0)": {"r²SCAN": 3, "HSE06": 6, "PBEsol": -7}}, "meV_per_%_of_strain_under_uniaxial_stress": {"[1 1 0]": {"r²SCAN": 20, "HSE06": 17, "PBEsol": 19}, "[1 -1 0]": {"r²SCAN": 61, "HSE06": 62, "PBEsol": 62}, "[1 0 -1], [0 1 1], [0 1 -1], [1 0 1]": {"r²SCAN": 1, "HSE06": 3, "PBEsol": -4}}}, "classical_rates_with_an_assumed_prefactor_of_1e13_per_s": {"at_400_°C": {"log10_of_hops_per_s": {"r²SCAN": 6.4, "HSE06": 5.9, "PBEsol": 8.2}, "factor_at_1_GPa_of_pressure": {"r²SCAN": 1.6, "HSE06": 1.7, "PBEsol": 1.5}, "range_of_the_methods_in_decades": 2.3}}}, "agreement_of_the_methods": "Each of the defect's volumes and slopes has 3 methods. Of the 8 that aren't close to zero, they agree on every sign, and their range is a median 6% of the largest size.", "series_in_r²SCAN": {"hydrostatic_pressure": {"volume_change_%": [-1.5, 0.0, 1.5], "pressure_GPa": [1.36, 0.0, -1.27], "lowest_form": {"mean_distance_from_B_to_its_2_nearest_P_Å": [1.873, 1.879, 1.885]}, "saddle": {"mean_distance_from_B_to_its_2_nearest_P_Å": [1.904, 1.915, 1.926]}, "barrier_eV": [0.842, 0.88, 0.918]}, "biaxial_strain_on_(0 0 1)_unless_another_is_named": {"strain_%": [-2.0, -1.0, 0.0, 1.0, 2.0], "stress_GPa": [-3.24, -1.57, 0.0, 1.46, 2.83], "volume_change_per_unit_strain": 1.15, "lowest_form": {"plane": ["(0 1 0)", "(0 1 0)", null, "(0 0 1)", "(0 0 1)"], "mean_distance_from_B_to_its_2_nearest_P_Å": [1.866, 1.873, 1.879, 1.883, 1.886]}, "saddle": {"plane": ["(0 0 1)", "(0 0 1)", null, "(0 1 0)", "(0 1 0)"], "mean_distance_from_B_to_its_2_nearest_P_Å": [1.937, 1.925, 1.915, 1.932, 1.964]}, "barrier_eV": [1.054, 0.966, 0.88, 0.968, 1.06]}, "uniaxial_stress_along_[1 1 0]_unless_another_is_named": {"strain_%": [-1.0, 0.0, 1.0], "stress_GPa": [-1.52, 0.0, 1.45], "volume_change_per_unit_strain": 0.56, "lowest_form": {"direction": ["[1 0 -1]", null, "[1 1 0]"], "mean_distance_from_B_to_its_2_nearest_P_Å": [1.875, 1.879, 1.881]}, "saddle": {"direction": ["[1 -1 0]", null, "[1 0 -1]"], "mean_distance_from_B_to_its_2_nearest_P_Å": [1.922, 1.915, 1.924]}, "barrier_eV": [0.938, 0.88, 0.927]}}, "run_times": ["r²SCAN relaxation and search for lower states of the perfect supercell, in the DFT code (256 atoms): 176 s on 32 vCPUs (AMD EPYC).", "r²SCAN relaxation and search for lower states, in the DFT code (257 atoms): 383 s on 32 vCPUs (AMD EPYC).", "r²SCAN relaxations and searches for lower states under strain of the perfect supercell, in the DFT code, 6 runs (256 atoms): 316 to 649 s each on 32 vCPUs (AMD EPYC).", "r²SCAN relaxations and searches for lower states under strain, in the DFT code (257 atoms): 2,450 s on 32 vCPUs (AMD EPYC).", "r²SCAN saddle search and search for lower states, in the DFT code (257 atoms): 1,161 s on 32 vCPUs (AMD EPYC).", "r²SCAN saddle searches and searches for lower states under strain, in the DFT code (257 atoms): 3,581 s on 32 vCPUs (Intel Xeon).", "HSE06 relaxation and search for lower states of the perfect supercell, in the DFT code (256 atoms): 56 s on one H200.", "HSE06 relaxation and search for lower states, in the DFT code (257 atoms): 58 s on one H200.", "HSE06 saddle search and search for lower states, in the DFT code (257 atoms): 79 s on one H200.", "PBEsol relaxation and search for lower states of the perfect supercell, in the DFT code (256 atoms): 196 s on 16 vCPUs (AMD EPYC).", "PBEsol relaxation and search for lower states, in the DFT code (257 atoms): 280 s on 16 vCPUs (AMD EPYC).", "PBEsol saddle search and search for lower states, in the DFT code (257 atoms): 491 s on 16 vCPUs (AMD EPYC)."]}